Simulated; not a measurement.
{"formula": "KNaNpCl6", "space_group": "P-31c", "property": "relaxed structure and formation energy", "method": {"name": "r²SCAN+U (U = 1 eV on Np)", "program": "dft", "known_error": "On 18 oxides and halides of Np and Pu in our tests, each left out of the fit of its elements' energies, it missed measured formation enthalpies by 0.04 eV per atom on average, but, partly against estimated enthalpies, it put some halides 0.05 to 0.27 too low."}, "notes": ["A learned potential took the relaxation's first steps, and DFT finished it. No distortion of lower symmetry was looked for, except any that an order of spins or orbitals brings, so the crystal may be unstable against one.", "The values with spin–orbit coupling rest on a further run, with no atom moved and the spins started along c. All the others leave it out.", "The hull is built from a list of measured and predicted phases of these elements, in the same method. Most of those were relaxed by a learned potential and then loosely by DFT, which in a few left the potential's cell as it was.", "The energies of the metals with a U, and of O₂, F₂ and Cl₂, each have a shift that is fitted to measured formation enthalpies.", "In our tests on halides, partly against estimated enthalpies, the method favoured trivalent Np too much, by up to 0.25 eV per atom, which bears on the energy above the hull.", "The formation energy is relative to bcc K, bcc Na, Np's fitted energy and Cl₂'s fitted energy.", "Our list of phases has no other structure of this formula, so none was compared.", "The moments on neptunium are the spins alone, without the orbital moment, which opposes the spin and is usually as large or larger. The real moments on neptunium, and their order, may be quite different, or they may vanish.", "Neptunium has no stable isotope, so this crystal is radioactive.", "The formation energy isn't corrected for spin–orbit coupling.", "In our tests on NpO₂ and PuO₂, the gap in r²SCAN+U was 0.9 to 1.4 eV too narrow (against the measured gaps in McCleskey et al., J. Appl. Phys. 113, 013515, 2013).", "With spin–orbit coupling a gap in r²SCAN+U is usually too narrow, so it needn't be nearer the real one than the gap without.", "r²SCAN+U can choose the wrong magnetic order, or give one to a crystal that really has none."], "caution": "Some of these results are doubtful; see the notes after them.", "values": {"formation_energy_eV_per_atom": -2.166, "energy_above_hull_meV_per_atom": 0, "band_gap_eV": 2.48, "gap_is_direct": true, "least_direct_gap_eV": 2.48, "density_g_per_cm3": 2.95, "volume_Å3_per_atom": 31.98, "magnetic_order": "ferromagnetic", "kind_of_order_is_decided_in_this_method": false, "net_moment_μB_per_formula_unit": 3.0, "band_gap_with_spin_orbit_eV": 2.26, "dimensions_of_bonding": 3, "is_polar": false, "nearest_neighbours_Å": {"Np–Cl": 2.62, "Na–Cl": 2.8, "K–Cl": 3.15}, "neighbours": {"K": "6 Cl at 3.15 Å [KCl₆ octahedron]", "Na": "6 Cl at 2.80 Å [NaCl₆ octahedron, angles 79 to 94°]", "Np": "6 Cl at 2.62 Å [NpCl₆ octahedron, angles 86 to 93°]", "Cl": "1 Np at 2.62 Å, 1 Na at 2.80 Å and 1 K at 3.15 Å"}, "lowest_mixture_of_other_formulas": [{"formula": "K2NpCl6", "space_group": "P2_1/c", "share_of_atoms": 0.5, "formation_energy_eV_per_atom": -2.22, "structure_is_from": "Alexandria"}, {"formula": "Na2NpCl6", "space_group": "P4_2/mnm", "share_of_atoms": 0.5, "formation_energy_eV_per_atom": -2.111, "structure_is_from": "Alexandria"}], "energy_above_that_mixture_meV_per_atom": -1}, "structure": {"cell": {"a": 7.064, "c": 13.32}, "sites": [["K", "2b", 0, 0, 0], ["Na", "2c", "1/3", "2/3", 0.25], ["Np", "2d", "2/3", "1/3", 0.25], ["Cl", "12i", 0.0193, 0.3722, 0.6377]], "relaxed_in": "r²SCAN+U (U = 1 eV on Np)", "before_relaxation": {"source": "a calculated one from the Alexandria database", "space_group": "P-31c", "cell": {"a": 7.163, "c": 13.54}, "sites": [["K", "2b", 0, 0, 0], ["Na", "2c", "1/3", "2/3", 0.25], ["Np", "2d", "2/3", "1/3", 0.25], ["Cl", "12i", 0.0242, 0.376, 0.6393]]}}, "notes_on_the_results": {"notes": ["Through its 6 Cl, Na shares edges with 3 Np. Through its 6 Cl, Np shares edges with 3 Na. That count leaves out K.", "The magnetic order is undecided, since the lowest states are too close to rank with confidence. The spins lie 7.1 Å or more apart and hardly couple, so they would be paramagnetic at all but the lowest temperatures.", "Occupations of the f shells' natural orbitals, out of 1 for each spin, with U = 1 eV on Np: Np, majority 1.00 × 3, 0.15, 0.14 × 2, 0.00 and minority 0.10, 0.09 × 2, 0.03 × 3, 0.00. These 5f orbitals are found without spin–orbit coupling, which would mix them, so the real states are combinations of them.", "The electrons with a U may settle in several states, and this is the lowest that a search found in this cell.", "The band gap is direct, at Γ. Both edges of the gap belong to the majority spin. The conduction bands are as low at M, to within 0.01 eV."]}, "run_times": {"relaxation_and_ground_state": ["The learned potential PET-OMat, first guess at the structure, which DFT may not use (18 atoms): 10 s on 4 vCPUs (AMD EPYC).", "r²SCAN+U single point, 12 runs (18 atoms): from 30 s (12 k-points, spin-polarised, light settings) to 11 min (32 k-points, spin-polarised) on 4 vCPUs (Intel Xeon), summing to 34 min.", "r²SCAN+U single point, 6 runs (spin-polarised): from 13 s (18 atoms, 75 k-points) to 63 s (36 atoms, 16 k-points, light settings) on 16 vCPUs, summing to 3.0 min.", "r²SCAN+U search for the lowest filling of the orbitals, 2 runs (18 atoms, 2×2×2 k-mesh, spin-polarised, light settings): 29 to 37 s each on 4 vCPUs (Intel Xeon).", "r²SCAN+U relaxation (18 atoms, 32 k-points, spin-polarised, 6 steps): 49 s on 16 vCPUs (AMD EPYC).", "r²SCAN+U single point with band energies, 3 runs (18 atoms, spin-polarised): from 27 s (12 k-points, bands at 14 k-points) to 41 s (75 k-points, bands at 26 k-points) on 16 vCPUs (Intel Xeon), summing to 1.8 min.", "r²SCAN+U+SOC single point with band energies, 2 runs (18 atoms, 12 k-points): 2.5 min (bands at 14 k-points) and 16 min (with a search for the band edges over many further k-points) on 16 vCPUs (Intel Xeon).", "Together these used 8.6 vCPU-hours."]}}